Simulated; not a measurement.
{"formula": "Na2ZrSi2O7", "space_group": "P-1", "property": "spin–orbit splittings at the band edges", "method": {"name": "r²SCAN with spin–orbit coupling", "program": "dft", "known_error": "In our tests on 11 semiconductors with no atom heavier than tellurium, r²SCAN's split-off energies were typically 5% under the measured ones (in Carrier and Wei, arXiv:cond-mat/0403409), while its gaps are usually too narrow, and its spin splittings have had only one test against measurement (Sakano et al., arXiv:1205.3005)."}, "notes": ["The bands, and so the gap, were made self-consistent with spin–orbit coupling, with no atom moved.", "The crystal has an inversion, which with time reversal keeps every level twofold, so no band's spins are split.", "The remaining notes are on the crystal's structure and ground state.", "The gap in r²SCAN is typically 20 to 30% too narrow, by our tests."], "values": {"r²SCAN_gap_without_the_coupling_eV": 5.42, "r²SCAN_gap_with_the_coupling_eV": 5.42, "valence_top_at": "Γ", "conduction_bottom_at": "Γ", "valence_spin_splitting_meV": 0, "valence_spin_splitting_coefficient_α_eV_Å": 0, "conduction_spin_splitting_meV": 0, "conduction_spin_splitting_coefficient_α_eV_Å": 0}, "structure": {"cell": {"a": 5.436, "b": 6.579, "c": 8.836, "alpha": 71.28, "beta": 87.13, "gamma": 85.51}, "sites": [["Na", "2i", 0.2426, 0.382, 0.1009], ["Na", "2i", 0.2624, 0.153, 0.5052], ["Zr", "2i", 0.2824, 0.791, 0.2714], ["Si", "2i", 0.1806, 0.5618, 0.664], ["Si", "2i", 0.2737, 0.8509, 0.8542], ["O", "2i", 0.0327, 0.0083, 0.7943], ["O", "2i", 0.1036, 0.5042, 0.3235], ["O", "2i", 0.215, 0.6156, 0.8339], ["O", "2i", 0.2084, 0.7801, 0.5137], ["O", "2i", 0.3358, 0.7812, 0.0412], ["O", "2i", 0.3817, 0.3719, 0.6607], ["O", "2i", 0.4781, 0.0691, 0.2521]], "relaxed_in": "r²SCAN", "starting_structure": "a measured one from the Crystallography Open Database"}, "ground_state": {"method": "r²SCAN", "program": "dft", "energy_above_hull_meV_per_atom": 0, "magnetic_order": "none"}, "notes_on_the_results": {"notes": ["Without the coupling, neither edge is a threefold level that lies clear of the other bands, so no split-off energy is given."]}, "run_times": {"this_property": ["r²SCAN+SOC single point with band energies (24 atoms, 45 k-points, with a search for the band edges over many further k-points): 26 s on 16 vCPUs (AMD EPYC)."]}}